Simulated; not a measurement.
{"film": "amorphous In–Ga oxide (In:Ga = 1:1)", "defect": "two H in an oxygen vacancy", "method": "Plane-wave PAW DFT in VASP 6.6.1, with the potentials In_d, Ga_d_GW, Zn, O and H, at 450 eV, in a periodic amorphous cell of about 72 metal atoms, made self-consistent at the one k-point (¼, ¼, ¼). Each run begins with a rough one in PBEsol, which in a charged cell gives a BRMIX warning, as it starts from neutral atoms. Every run is a single point at a structure that r²SCAN relaxed in our DFT code, in a cell that a learned potential had quenched. A defect's structure is a minimum from a search about one site. It needn't be the lowest there, nor its charge the stable one. The cell has one defect for about 100 O, and a uniform background cancels any charge. Its O are matched to the perfect film's by the least movement, which also names any vacant site, and a distance from the defect is from the nearest of that site and its H. r²SCAN and LAK are meta-GGAs, and HSE06 is a screened hybrid. A shift is a core electron's binding energy, as XPS sees it, less its element's mean in the perfect cell. An initial-state shift has no hole, and is that of the depth of r²SCAN's 1s level, for the metals too. A shift with the hole comes from the cost in total energy of taking an electron from one atom's O 1s, In 3d, Ga 2p or Zn 2p shell and out of the cell, while the valence electrons relax, without spin, and the atoms and the other core electrons are held. That cost less the 1s level's depth is set against its mean over eight O, or two atoms of that metal, drawn at random from the perfect cell, and the difference is added to the initial-state shift. A defect's cell is aligned with the perfect one on the levels of the half of the atoms that lie furthest from the defect. The atoms described are any hydroxyl's O, the nearest metal to any H on metal and, where electrons are trapped, the nearby metal or pair of metals whose spheres gain most s electrons in r²SCAN. Beside an H, those must also match the metals that hold the electrons in our DFT code. If that leaves no O or no metal, the most changed one is added, which is that within 4 Å whose 1s level the defect moves most, up or down. In, Ga and Zn count as bonded to O within 2.65, 2.35 and 2.5 Å, and to H within 2.45, 2.2 and 2.25, and H to O within 1.3. Sites with no such form, which can be most of them, give no value. Two sites that lead to one form count once, and a quantity is over those that have it in all its methods.", "film's_making": "The film is modelled by 8 cubic, periodic and stoichiometric cells of 180 atoms, with no surface and no hydrogen of their own. A learned potential cooled each from a melt, at 10 K/ps from 1,900 to 700 K, at no pressure. r²SCAN relaxed the cells to zero pressure, though a cube keeps a shear stress of about 1 GPa, and aged them: it put a vacancy (neutral, and +2) or a proton at each O, or a hydride beside each metal atom, relaxed, undid that and relaxed again, and kept any form that was over 0.04 eV lower with no O–O or metal–metal bond. A wider search can still find lower ones. A sputtered or ALD film isn't made so, and its structure may differ.", "known_errors": "An initial-state shift can have the wrong sign beside a defect: in our first 450 or so defects, r²SCAN's hole added 0.4 to 1.0 eV at a hydroxyl, and took 0.3 to 1.0 eV from a metal with trapped electrons, 0.2 ± 0.1 from a hydride's metal and 0.1 ± 0.2 from an O beside a vacancy. Beside a charged defect that was alone, with no free carriers, the shifts would be roughly 0.2 eV higher for each positive charge and lower for each negative one, which can be 100% of them, and that isn't added. The few drawn atoms leave the zero of the shifts with a hole unsure by about 0.04 eV, or 8% of a shift of 0.5 eV. In five defects' cells, a cutoff of 600 eV or four k-points moved r²SCAN's shifts by at most 0.01 eV, or 2% of their mean size. Between gases, such shifts were within about 5% of those of PySCF with all electrons, though each metal had only two or three gases. No larger cell was tried, and no second code has repeated a film.", "lab_check": "Against hydroxyls' measured O 1s shifts in eight crystalline hydroxides and oxyhydroxides, r²SCAN's were 14% (0.16 eV) off on average, mostly too small, which passes our bar of 25%. LAK's and HSE06's were 12% off. In amorphous InGaZnO₄, ZnGa₂O₄ and ZnAl₂O₄, seven separations of O 1s from a metal's line, less the same in that metal's own oxide, were 92% (0.23 eV) off in r²SCAN, which misses that bar, though the sources themselves scatter by 0.1 to 0.3 eV. The shifts of metal–metal bonds in GaSe and InSe had the right sign and were 33% too small, but are too few for a test. No shift at a vacancy or a hydride was checked.", "summary_of": "XPS shifts", "density_g/cm³": 6.02, "cells": 8, "the Ga 2p shift of the nearest metal to an H on metal at charge +2, with the hole, in eV": {"values": 7, "how_many_of_those_are_of_a_form_that": {"relaxes to another structure in HSE06": 1}, "mean": {"r²SCAN": 0.32, "LAK": 0.33, "HSE06": 0.34}, "standard_deviation": {"r²SCAN": 0.28, "LAK": 0.28, "HSE06": 0.31}, "least": {"r²SCAN": 0.14, "LAK": 0.11, "HSE06": 0.12}, "most": {"r²SCAN": 0.78, "LAK": 0.77, "HSE06": 0.84}}, "the Ga 2p shift of the nearest metal to an H on metal at charge 0, with the hole, in eV": {"values": 9, "how_many_of_those_are_of_a_form_that": {"leaves a lasting rearrangement of the film": 3}, "mean": {"r²SCAN": -0.11, "LAK": -0.1, "HSE06": -0.11}, "standard_deviation": {"r²SCAN": 0.23, "LAK": 0.21, "HSE06": 0.24}, "least": {"r²SCAN": -0.43, "LAK": -0.41, "HSE06": -0.45}, "most": {"r²SCAN": 0.23, "LAK": 0.23, "HSE06": 0.25}, "mean_by_the_atom's_neighbours,_or_for_a_hydroxyl's_H_by_its_O's": {"3 O and 1 H (6 values)": {"r²SCAN": 0.01, "LAK": 0.0, "HSE06": 0.01}, "4 O and 1 H (3 values)": {"r²SCAN": -0.33, "LAK": -0.31, "HSE06": -0.35}}}, "the In 3d shift of the nearest metal to an H on metal at charge 0, with the hole, in eV": {"values": 7, "how_many_of_those_are_of_a_form_that": {"leaves a lasting rearrangement of the film": 1}, "mean": {"r²SCAN": -0.03, "LAK": -0.03, "HSE06": -0.04}, "standard_deviation": {"r²SCAN": 0.2, "LAK": 0.22, "HSE06": 0.21}, "least": {"r²SCAN": -0.32, "LAK": -0.34, "HSE06": -0.35}, "most": {"r²SCAN": 0.25, "LAK": 0.3, "HSE06": 0.24}}, "the O 1s shift of a hydroxyl's O at charge +2, with the hole, in eV": {"values": 8, "how_many_of_those_are_of_a_form_that": {"relaxes to another structure in HSE06": 1}, "mean": {"r²SCAN": 1.48, "LAK": 1.62, "HSE06": 1.49}, "standard_deviation": {"r²SCAN": 0.2, "LAK": 0.2, "HSE06": 0.21}, "least": {"r²SCAN": 1.18, "LAK": 1.32, "HSE06": 1.16}, "most": {"r²SCAN": 1.67, "LAK": 1.8, "HSE06": 1.68}}, "the O 1s shift of the most changed O within 4 Å at charge 0, with the hole, in eV": {"values": 8, "how_many_of_those_are_of_a_form_that": {"leaves a lasting rearrangement of the film": 2}, "mean": {"r²SCAN": -0.02, "LAK": -0.02, "HSE06": -0.02}, "standard_deviation": {"r²SCAN": 0.54, "LAK": 0.55, "HSE06": 0.56}, "least": {"r²SCAN": -0.52, "LAK": -0.53, "HSE06": -0.54}, "most": {"r²SCAN": 1.01, "LAK": 1.03, "HSE06": 1.03}}, "the change from the perfect film in the mean initial-state shift of the O other than a hydroxyl's within 4 Å of the defect at charge +2, in eV": {"values": 8, "how_many_of_those_are_of_a_form_that": {"relaxes to another structure in HSE06": 1}, "mean": {"r²SCAN": 0.18}, "standard_deviation": {"r²SCAN": 0.05}, "least": {"r²SCAN": 0.13}, "most": {"r²SCAN": 0.29}}, "the change from the perfect film in the mean initial-state shift of the O within 4 Å of the defect at charge 0, in eV": {"values": 8, "how_many_of_those_are_of_a_form_that": {"leaves a lasting rearrangement of the film": 2}, "mean": {"r²SCAN": -0.01}, "standard_deviation": {"r²SCAN": 0.05}, "least": {"r²SCAN": -0.11}, "most": {"r²SCAN": 0.03}}, "the change from the perfect film in the number of the cell's O other than a hydroxyl's with an initial-state shift of over +0.8 eV at charge +2": {"values": 8, "how_many_of_those_are_of_a_form_that": {"relaxes to another structure in HSE06": 1}, "mean": {"r²SCAN": 1.88}, "standard_deviation": {"r²SCAN": 1.64}, "least": {"r²SCAN": 0.0}, "most": {"r²SCAN": 5.0}}, "the change from the perfect film in the number of the cell's O with an initial-state shift of over +0.8 eV at charge 0": {"values": 8, "how_many_of_those_are_of_a_form_that": {"leaves a lasting rearrangement of the film": 2}, "mean": {"r²SCAN": 0.0}, "standard_deviation": {"r²SCAN": 0.76}, "least": {"r²SCAN": -1.0}, "most": {"r²SCAN": 1.0}}}